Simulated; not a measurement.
{"material": "amorphous SiO₂/largely crystalline HfO₂ with an oxide layer of 75% Nb and 25% Be", "family": "dipole layers between amorphous silica and largely crystalline hafnia", "design": {"dopant": "Nb", "codopant": "Be", "share": 25}, "added_cations_1e14_per_cm2": {"Be": 1.81, "Nb": 5.44}, "method": "Learned potentials made this structure. NEP89 quenched the two films, and PET-MAD relaxed them, and then, with every mass set to 25 u, melted the middle of the stack at 5000 K, held it at 3200 K for 4.5 ps, cooled it to 1400 K in 9 ps and then to 100 K, and relaxed it. r²SCAN at 500 eV (PAW, Γ point, dipole correction) then relaxed it for up to 12 steps, towards 0.12 eV/Å. Atoms tagged 0 stayed where the potentials put them, and those tagged 2 moved as one body. The undoped stacks' and crystalline oxides' values were calculated beforehand in the DFT code, with the same PAW files. A threshold shift is the vacuum step of a blank, which is the same stack with a layer of HfO₂, less this stack's.", "check_against_measurements": "This method missed its check: for six elements, differences between mean shifts were 0.32 V off, where 0.25 was allowed and predicting no change gives 0.44. That supports a large change's direction, and not its size. The other quantities are unchecked. No measured shift was compared for Be. No measured shift was compared for Nb.", "limits": "There is no silicon channel, gate metal or fixed charge, and the layer was put at the interface by hand. The potentials have no explicit long-range electrostatics. PET-MAD's energies favour large dipoles more than r²SCAN's do, so it probably exaggerates differences between layers. The slab's free faces can set its gap. The melt's height is fixed by an assumed volume for each oxide, which the added thickness mostly repeats.", "note": "This is one small glass. Its step scatters from glass to glass by 0.6 to 1.2 V, depending on the layer, so only the mean of many is a prediction. A state's shares are as the DFT code divides it among the atoms, and another division would give other shares.", "zero_of_the_shifts": "The blank only adds HfO₂ to HfO₂, which should shift nothing, yet its vacuum step lies 0.26 ± 0.05 V from that of the stack with no layer, for an unknown cause. So the zero of these shifts is unsure by about that much, and those from the blank were mostly more negative than the measured ones. This layer's mean shift is negative from the blank and positive from the stack with no layer, so the calculation doesn't show which way it moves a threshold.", "threshold_shift_of_all_cells_V": {"mean": -0.161, "standard_error": 0.064, "cells": 128, "mean_from_the_stack_with_no_layer": 0.104}, "r2SCAN": {"vacuum_step_hafnia_less_silica_eV": -1.667, "slab_gap_eV": 3.328, "highest_filled_state_shares": {"O": 0.94, "Si": 0.04, "Hf": 0.0, "Nb": 0.01, "Be": 0.01}, "lowest_empty_state_shares": {"O": 0.32, "Si": 0.0, "Hf": 0.07, "Nb": 0.61, "Be": 0.0}, "threshold_shift_V": -0.174, "largest_force_left_eV_per_angstrom": 0.075, "dopants": {"Be": {"effective_coordination_number": 3.35, "oxygen_bond_angstrom": 1.586, "share_of_its_oxygens_on_Si": 0.29, "share_of_its_oxygens_on_Hf": 0.57}, "Nb": {"effective_coordination_number": 4.57, "oxygen_bond_angstrom": 1.91, "share_of_its_oxygens_on_Si": 0.22, "share_of_its_oxygens_on_Hf": 0.67}}, "Si_O_Si_bridges": 42, "oxygens_on_one_Si": 12, "O_O_bonds": 0}, "structure_from_the_learned_potentials": {"cell_angstrom": [10.5, 10.5, 30.0], "elements": "O Si O Si O O Si Si O Si O Si O O O O Si O O O O Si Si O O O Si O O O O O Si O O O O Si O O O O Si O O Si Si Si O O O Si O O Si O O O O O O Si Si O O O O O Si Si Si Si O Hf O O Hf O O O Hf Hf O O O Hf O Hf O Hf O O Hf O O O O Hf O O O O O Hf Hf O O Hf Hf O O Hf Hf O Hf O O Hf O O O O O O O O Hf O Hf O Hf O O O O O O Hf O O O Hf Hf Hf O Nb O Be O Nb O O O Nb O O O O Be O O Nb O Nb Nb O O O O", "tags": "0011100001111100010101111001100101010111011010111111001101100000000000111122222221121211112122221211111121212222222221211112222111221212111121111111111111111111111111111", "positions_angstrom": [[10.264, 2.8, 5.717], [2.263, 7.018, 7.261], [8.436, 4.566, 11.863], [6.955, 1.714, 11.886], [4.367, 6.171, 15.041], [3.798, 2.827, 8.506], [10.419, 5.594, 7.757], [8.931, 3.667, 6.226], [3.517, 6.931, 6.258], [6.328, 10.246, 17.251], [4.416, 1.229, 10.396], [3.72, 2.672, 10.081], [10.302, 6.043, 13.061], [1.177, 8.066, 10.72], [2.628, 7.058, 8.842], [5.298, 7.05, 8.082], [6.586, 6.3, 8.674], [8.421, 1.976, 12.519], [7.691, 7.498, 8.739], [8.981, 6.884, 10.943], [1.378, 5.684, 7.078], [1.891, 0.083, 12.677], [4.243, 8.527, 11.968], [9.106, 2.526, 10.189], [0.923, 0.047, 11.352], [4.754, 1.205, 6.565], [3.985, 2.627, 6.902], [6.909, 0.545, 10.79], [2.178, 1.527, 13.19], [5.816, 10.239, 8.535], [1.142, 0.468, 6.347], [5.221, 8.005, 13.183], [9.658, 3.0, 8.787], [3.224, 9.66, 12.467], [2.437, 2.69, 6.353], [2.237, 4.221, 13.14], [10.167, 6.987, 8.533], [8.888, 6.067, 12.309], [4.324, 4.07, 10.635], [5.117, 9.165, 10.778], [7.506, 3.908, 5.439], [3.523, 7.204, 11.372], [5.533, 0.057, 10.097], [3.308, 9.922, 7.657], [0.212, 3.453, 12.024], [5.055, 7.336, 6.495], [0.543, 9.477, 10.206], [9.075, 7.648, 9.554], [6.376, 5.658, 10.148], [6.503, 3.095, 11.184], [9.463, 9.174, 9.928], [5.773, 4.535, 11.14], [1.452, 8.335, 6.753], [1.031, 9.946, 8.754], [2.249, 6.896, 10.413], [2.238, 2.802, 10.689], [5.306, 8.948, 6.271], [1.703, 5.421, 10.793], [7.714, 6.602, 13.272], [5.923, 6.235, 5.629], [10.247, 4.506, 8.939], [1.723, 9.815, 7.332], [6.281, 4.722, 6.201], [6.855, 5.044, 7.69], [4.933, 3.802, 6.273], [8.547, 2.899, 7.608], [9.44, 5.187, 6.536], [0.447, 2.175, 8.202], [0.943, 2.064, 6.632], [4.836, 10.209, 7.23], [1.679, 4.019, 11.623], [9.193, 3.151, 11.696], [7.038, 6.322, 15.739], [8.504, 7.504, 16.536], [0.598, 6.357, 24.497], [0.593, 8.799, 24.559], [9.347, 2.411, 24.136], [2.343, 6.406, 22.538], [4.093, 6.356, 24.496], [2.344, 1.158, 22.554], [2.344, 7.652, 24.128], [5.842, 6.728, 20.503], [7.532, 7.727, 20.276], [9.344, 9.131, 22.745], [9.442, 3.649, 14.54], [5.846, 2.411, 24.136], [4.219, 7.827, 20.484], [5.876, 1.027, 20.355], [5.726, 2.949, 19.863], [2.479, 6.906, 20.398], [5.841, 6.41, 22.538], [2.67, 5.596, 18.847], [0.597, 4.993, 23.02], [2.344, 3.876, 22.739], [7.595, 8.799, 24.561], [0.595, 3.555, 24.555], [0.54, 2.282, 20.633], [9.344, 7.654, 24.129], [0.947, 3.102, 17.864], [0.815, 9.213, 16.969], [7.532, 5.205, 20.92], [5.512, 5.199, 12.597], [3.035, 3.003, 20.101], [9.161, 6.604, 20.36], [4.095, 10.245, 23.036], [9.52, 7.678, 18.367], [9.347, 6.406, 22.542], [0.062, 3.818, 19.464], [7.596, 10.247, 23.039], [5.846, 3.881, 22.741], [7.596, 1.113, 24.513], [2.345, 2.408, 24.137], [0.595, 10.245, 23.037], [9.348, 3.877, 22.737], [7.598, 4.993, 23.018], [0.598, 1.112, 24.513], [4.093, 8.797, 24.557], [8.111, 4.469, 15.683], [4.096, 1.111, 24.512], [2.235, 8.537, 18.946], [4.1, 5.307, 20.939], [4.911, 9.528, 17.546], [0.672, 10.284, 20.8], [5.846, 9.135, 22.749], [7.598, 3.556, 24.551], [5.845, 1.162, 22.554], [5.844, 7.653, 24.128], [9.648, 10.429, 18.768], [0.486, 4.867, 14.504], [1.59, 6.629, 15.015], [4.094, 4.992, 23.02], [2.344, 9.131, 22.746], [7.608, 0.184, 20.978], [9.346, 1.158, 22.556], [9.1, 5.166, 18.916], [7.593, 6.358, 24.491], [7.536, 3.52, 17.259], [2.277, 1.178, 20.429], [0.558, 5.189, 20.829], [4.099, 0.247, 20.822], [4.094, 3.554, 24.553], [9.408, 0.974, 20.438], [3.001, 9.674, 17.35], [7.302, 4.033, 19.12], [6.116, 0.862, 16.038], [5.634, 2.158, 14.756], [2.337, 0.824, 18.479], [2.506, 2.819, 13.954], [9.662, 5.757, 16.03], [0.948, 8.475, 15.19], [6.612, 0.599, 18.583], [3.865, 3.29, 17.512], [1.087, 9.677, 13.821], [3.993, 4.288, 19.198], [6.503, 3.778, 14.625], [3.928, 2.652, 14.778], [2.656, 0.704, 16.052], [0.436, 7.709, 20.459], [3.113, 6.95, 15.324], [5.935, 1.329, 13.099], [7.404, 9.125, 16.834], [2.355, 2.373, 16.81], [2.96, 8.423, 15.754], [5.864, 6.408, 13.976], [0.299, 8.979, 18.943], [9.6, 8.282, 15.134], [8.752, 2.724, 19.74], [1.614, 3.273, 15.334], [5.71, 5.418, 18.887]]}, "structure_after_r2SCAN": {"cell_angstrom": [10.5, 10.5, 30.0], "elements": "O Si O Si O O Si Si O Si O Si O O O O Si O O O O Si Si O O O Si O O O O O Si O O O O Si O O O O Si O O Si Si Si O O O Si O O Si O O O O O O Si Si O O O O O Si Si Si Si O Hf O O Hf O O O Hf Hf O O O Hf O Hf O Hf O O Hf O O O O Hf O O O O O Hf Hf O O Hf Hf O O Hf Hf O Hf O O Hf O O O O O O O O Hf O Hf O Hf O O O O O O Hf O O O Hf Hf Hf O Nb O Be O Nb O O O Nb O O O O Be O O Nb O Nb Nb O O O O", "tags": "0011100001111100010101111001100101010111011010111111001101100000000000111122222221121211112122221211111121212222222221211112222111221212111121111111111111111111111111111", "positions_angstrom": [[10.264, 2.8, 5.717], [2.263, 7.018, 7.261], [8.47, 4.557, 11.891], [6.987, 1.706, 11.935], [4.442, 6.209, 15.094], [3.798, 2.827, 8.506], [10.419, 5.594, 7.757], [8.931, 3.667, 6.226], [3.517, 6.931, 6.258], [6.407, 10.259, 17.358], [4.444, 1.241, 10.401], [3.747, 2.682, 10.083], [10.338, 6.012, 13.102], [1.198, 8.056, 10.721], [2.628, 7.058, 8.842], [5.298, 7.05, 8.082], [6.586, 6.3, 8.674], [8.468, 1.968, 12.535], [7.691, 7.498, 8.739], [8.999, 6.869, 10.956], [1.378, 5.684, 7.078], [1.922, 0.073, 12.716], [4.278, 8.532, 11.969], [9.095, 2.532, 10.187], [0.968, 0.026, 11.378], [4.754, 1.205, 6.565], [3.985, 2.627, 6.902], [6.925, 0.556, 10.816], [2.202, 1.512, 13.262], [5.816, 10.239, 8.535], [1.142, 0.468, 6.347], [5.269, 8.007, 13.175], [9.658, 3.0, 8.787], [3.26, 9.655, 12.5], [2.437, 2.69, 6.353], [2.25, 4.187, 13.19], [10.167, 6.987, 8.533], [8.932, 6.055, 12.33], [4.364, 4.075, 10.639], [5.138, 9.18, 10.781], [7.506, 3.908, 5.439], [3.554, 7.215, 11.368], [5.556, 0.071, 10.1], [3.308, 9.922, 7.657], [0.239, 3.428, 12.003], [5.055, 7.336, 6.495], [0.566, 9.47, 10.217], [9.079, 7.64, 9.564], [6.401, 5.649, 10.154], [6.521, 3.096, 11.259], [9.482, 9.16, 9.96], [5.804, 4.542, 11.17], [1.452, 8.335, 6.753], [1.031, 9.946, 8.754], [2.275, 6.889, 10.42], [2.283, 2.798, 10.726], [5.306, 8.948, 6.271], [1.742, 5.416, 10.83], [7.765, 6.597, 13.309], [5.923, 6.235, 5.629], [10.247, 4.506, 8.939], [1.723, 9.815, 7.332], [6.281, 4.722, 6.201], [6.855, 5.044, 7.69], [4.933, 3.802, 6.273], [8.547, 2.899, 7.608], [9.44, 5.187, 6.536], [0.447, 2.175, 8.202], [0.943, 2.064, 6.632], [4.836, 10.209, 7.23], [1.707, 4.009, 11.657], [9.219, 3.142, 11.695], [7.135, 6.38, 15.796], [8.592, 7.54, 16.642], [0.762, 6.367, 24.715], [0.757, 8.808, 24.776], [9.511, 2.42, 24.354], [2.508, 6.416, 22.756], [4.257, 6.365, 24.713], [2.509, 1.168, 22.772], [2.508, 7.662, 24.345], [5.949, 6.7, 20.711], [7.635, 7.717, 20.495], [9.508, 9.141, 22.963], [9.51, 3.698, 14.634], [6.01, 2.42, 24.354], [4.31, 7.769, 20.668], [6.036, 1.012, 20.554], [5.945, 2.93, 20.028], [2.562, 6.847, 20.58], [6.005, 6.42, 22.755], [2.766, 5.483, 19.087], [0.761, 5.003, 23.238], [2.508, 3.886, 22.957], [7.759, 8.808, 24.778], [0.759, 3.565, 24.773], [0.747, 2.292, 20.808], [9.508, 7.664, 24.346], [1.091, 3.056, 18.042], [0.902, 9.212, 17.117], [7.689, 5.199, 21.131], [5.562, 5.21, 12.633], [3.298, 2.917, 20.333], [9.273, 6.623, 20.582], [4.259, 10.255, 23.254], [9.573, 7.716, 18.514], [9.511, 6.416, 22.759], [0.281, 3.846, 19.658], [7.76, 10.256, 23.256], [6.01, 3.891, 22.959], [7.76, 1.123, 24.731], [2.509, 2.418, 24.354], [0.759, 10.255, 23.255], [9.512, 3.886, 22.955], [7.762, 5.002, 23.236], [0.762, 1.121, 24.731], [4.257, 8.807, 24.774], [8.178, 4.516, 15.786], [4.26, 1.121, 24.73], [2.332, 8.463, 19.069], [4.274, 5.254, 21.148], [5.002, 9.49, 17.547], [0.827, 10.281, 21.024], [6.01, 9.145, 22.967], [7.762, 3.565, 24.769], [6.009, 1.172, 22.772], [6.008, 7.663, 24.345], [9.828, 10.477, 18.963], [0.55, 4.903, 14.587], [1.661, 6.674, 15.051], [4.258, 5.002, 23.238], [2.508, 9.141, 22.963], [7.783, 0.223, 21.179], [9.51, 1.167, 22.773], [9.307, 5.196, 19.149], [7.757, 6.368, 24.709], [7.722, 3.625, 17.43], [2.454, 1.123, 20.629], [0.772, 5.204, 21.06], [4.274, 0.213, 21.059], [4.258, 3.564, 24.77], [9.596, 1.003, 20.65], [3.086, 9.657, 17.507], [7.509, 4.045, 19.314], [6.225, 0.927, 16.187], [5.702, 2.145, 14.846], [2.553, 0.775, 18.685], [2.544, 2.802, 14.033], [9.742, 5.787, 16.157], [1.042, 8.525, 15.293], [6.637, 0.517, 18.759], [3.972, 3.285, 17.685], [1.134, 9.678, 13.877], [4.179, 4.229, 19.399], [6.559, 3.768, 14.76], [3.977, 2.6, 14.87], [2.666, 0.702, 16.217], [0.538, 7.71, 20.614], [3.184, 6.987, 15.376], [6.011, 1.322, 13.186], [7.528, 9.183, 16.935], [2.459, 2.402, 16.92], [3.021, 8.445, 15.854], [5.924, 6.436, 14.003], [0.398, 8.964, 19.074], [9.7, 8.302, 15.246], [8.971, 2.745, 19.9], [1.706, 3.329, 15.461], [5.865, 5.393, 19.086]]}, "run_times": ["melt and quench of 2 cells with the learned potential PET-MAD, 64 runs (169 atoms): 3,645 to 6,798 s each on 4 vCPUs (AMD EPYC).", "r²SCAN relaxation, 128 runs (169 atoms): 113 to 1,267 s each on 16 vCPUs (AMD EPYC, Intel Xeon).", "HSE06 single point, 4 runs (169 atoms): 490 to 841 s each on 16 vCPUs (AMD EPYC, Intel Xeon)."]}